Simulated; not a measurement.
{"formula": "Li2CdSnS4", "space_group": "Pmn2_1", "property": "effective masses", "method": {"name": "r²SCAN without spin–orbit coupling or phonons, as the bare bands' conductivity masses, averaged over each edge's carriers at 300 K", "program": "The DFT code and BoltzTraP2 26.3.1", "known_error": "In our tests against HSE06 with spin–orbit coupling, r²SCAN's mean masses were 8% off for the electrons of 12 semiconductors and 13% off for the holes of nine, which were mostly too light."}, "notes": ["A carrier's mass is the harmonic mean over directions.", "The distance to the next band is the least at one k-point, among the states within 0.1 eV of the edge.", "Spin–orbit coupling on its heavy atoms can change the masses markedly.", "The remaining notes are on the crystal's structure and ground state.", "The gap in r²SCAN is typically 20 to 30% too narrow, by our tests."], "structure": {"cell": {"a": 8, "b": 6.988, "c": 6.536}, "sites": [["Li", "4b", 0.2482, 0.1684, 0], ["Cd", "2a", 0, 0.3419, 0.5], ["Sn", "2a", 0, 0.6698, 0.9977], ["S", "2a", 0, 0.3424, 0.1089], ["S", "2a", 0, 0.6847, 0.63], ["S", "4b", 0.2408, 0.8375, 0.1257]], "relaxed_in": "r²SCAN", "starting_structure": "a measured one from the Crystallography Open Database"}, "values": {"electron_mass_mₑ": 0.31, "electron_masses_by_direction_mₑ": {"along a": 0.25, "along c": 0.34, "along b": 0.36}, "electron_density_of_states_mass_mₑ": 0.3, "effective_density_of_conduction_states_at_300_K_per_cm3": 4.1e+18, "conduction_bottom_at": "Γ", "distance_to_the_next_conduction_band_eV": 0.51, "hole_mass_mₑ": 1.7, "hole_masses_by_direction_mₑ": {"along a": 1.1, "along c": 2.0, "along b": 2.5}, "hole_density_of_states_mass_mₑ": 2.2, "effective_density_of_valence_states_at_300_K_per_cm3": 7.9e+19, "valence_top_at": "Γ", "distance_to_the_next_valence_band_eV": 0.0}, "ground_state": {"method": "r²SCAN", "program": "dft", "energy_above_hull_meV_per_atom": 0, "magnetic_order": "none"}, "run_times": {"this_property": ["r²SCAN single point with band energies, 6 runs (16 atoms, 36 k-points): from 13 s (bands at 36 k-points) to 35 s (bands at 320 k-points) on 16 vCPUs (AMD EPYC), summing to 2.3 min.", "BoltzTraP2, band interpolation and Boltzmann transport (16 atoms, 6 bands, 466 irreducible k-points): 13 s on 4 vCPUs (AMD EPYC).", "Together these used 38 vCPU-minutes."]}}